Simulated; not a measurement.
{"formula": "Rb3HgPd2F9", "space_group": "P-3m1", "property": "effective masses", "method": {"name": "r²SCAN without spin–orbit coupling or phonons, as the bare bands' conductivity masses, averaged over each edge's carriers at 300 K", "program": "The DFT code and BoltzTraP2 26.3.1", "known_error": "We have no test on magnets, whose masses depend strongly on the functional."}, "notes": ["A carrier's mass is the harmonic mean over directions.", "The distance to the next band is the least at one k-point, among the states within 0.1 eV of the edge.", "Spin–orbit coupling on its heavy atoms can change the masses markedly.", "The moments are held in their order, which a real crystal may have lost at 300 K. Another order, even of nearly the same energy, can halve or double a heavy mass.", "The remaining notes are on the crystal's structure and ground state.", "r²SCAN can choose the wrong magnetic order, or give one to a crystal that really has none."], "caution": "Some of these results are doubtful; see the notes after them.", "values": {"electron_mass_mₑ": 1.2, "electron_masses_by_direction_mₑ": {"in the ab plane": 1.1, "along c": 1.5}, "electron_density_of_states_mass_mₑ": 3.0, "effective_density_of_conduction_states_at_300_K_per_cm3": 1.3e+20, "conduction_bottom_at": "L", "distance_to_the_next_conduction_band_of_its_spin_eV": 0.39, "hole_mass_mₑ": 1.6, "hole_masses_by_direction_mₑ": {"in the ab plane": 1.5, "along c": 1.7}, "hole_density_of_states_mass_mₑ": 4.2, "effective_density_of_valence_states_at_300_K_per_cm3": 2.1e+20, "valence_top_at": "K", "distance_to_the_next_valence_band_of_its_spin_eV": 0.0}, "structure": {"cell": {"a": 6.19, "c": 7.604}, "sites": [["Rb", "1a", 0, 0, 0], ["Rb", "2d", "1/3", "2/3", 0.3307], ["Hg", "1b", 0, 0, 0.5], ["Pd", "2d", "1/3", "2/3", 0.8422], ["F", "3e", 0.5, 0, 0], ["F", "6i", 0.1711, 0.8289, 0.6759]], "relaxed_in": "r²SCAN", "starting_structure": "a calculated one from the Alexandria database"}, "ground_state": {"method": "r²SCAN", "program": "dft", "energy_above_hull_meV_per_atom": 13, "magnetic_order": "antiferromagnetic"}, "notes_on_the_results": {"notes": ["The gap of these bands, 1.57 eV, is well under HSE06's, 3.23, so their edges may be other states than the real ones, or have other shapes.", "The remaining notes are on the crystal's structure and ground state.", "Without a U, the gap in r²SCAN of a compound with moments on an open d shell can be several times too narrow."]}, "run_times": {"this_property": ["r²SCAN single point with band energies, 6 runs (15 atoms, 144 k-points, spin-polarised): from 22 s (bands at 27 k-points) to 2.2 min (bands at 320 k-points) on 16 vCPUs (Intel Xeon), summing to 6.9 min.", "BoltzTraP2, band interpolation and Boltzmann transport (15 atoms, 8 bands, 513 irreducible k-points): 21 s on 4 vCPUs (AMD EPYC).", "Together these used 1.9 vCPU-hours."]}}